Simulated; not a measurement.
{"formula": "AgPtSbO6", "space_group": "P-31c", "property": "plasma frequency and Fermi velocity", "method": {"name": "r²SCAN", "program": "The DFT code and BoltzTraP2 26.3.1", "known_error": "In our tests on 28 metals, its plasma frequencies missed the measured ones by 13% in the median and were mostly too high, most of all in the magnets Fe and FeSn, at 1.7 and 2.6 times the measured."}, "notes": ["BoltzTraP2 interpolated the bands from 4091 irreducible k-points. The sums over the Fermi surface are at 300 K, without spin–orbit coupling. The plasma frequency is Drude's, unscreened. All electrons are taken to have one mean free path λ, which isn't calculated. Correlations that make electrons heavier are left out.", "These are the figures of the magnetic order that is given, and can change much with that order.", "The remaining notes are on the crystal's structure and ground state.", "Without a U, r²SCAN can turn an insulating oxide or halide with moments into a metal.", "r²SCAN can give a metal moments that are too large, or that the real one lacks, and can choose the wrong order."], "caution": "Some of these results are doubtful; see the notes after them.", "structure": {"cell": {"a": 5.234, "c": 9.184}, "sites": [["Ag", "2b", 0, 0, 0], ["Pt", "2c", "1/3", "2/3", 0.25], ["Sb", "2d", "2/3", "1/3", 0.25], ["O", "12i", 0.003, 0.365, 0.1325]], "relaxed_in": "r²SCAN", "starting_structure": "a calculated one from the Alexandria database"}, "values": {"plasma_frequency_eV": 0.85, "rms_fermi_velocity_1e5_m_per_s": 1.22, "resistivity_times_mean_free_path_1e-16_ohm_m2": 88.3, "lowest_plasma_frequency_eV": 0.65, "highest_plasma_frequency_eV": 0.94, "resistivity_times_mean_free_path_along_best_axis_1e-16_ohm_m2": 74.4, "resistivity_times_mean_free_path_along_worst_axis_1e-16_ohm_m2": 141}, "ground_state": {"method": "r²SCAN", "program": "dft", "energy_above_hull_meV_per_atom": 93, "magnetic_order": "antiferromagnetic"}, "notes_on_the_results": {"notes": ["The plasma frequency is 0.94 eV in the ab plane and 0.65 along c, with a root mean square of 0.85. On their own k-mesh, these sums have 0.23 states per eV and atom at the Fermi level.", "The resistivity times λ is 74.4 × 10⁻¹⁶ Ω m² in the ab plane and 141 along c, with a harmonic mean of 88.3.", "In this method it has few carriers, whose number rests on a slight overlap of the bands, so these figures are only rough."]}, "run_times": {"this_property": ["r²SCAN single point with band energies, 18 runs (18 atoms, 600 k-points, spin-polarised): from 34 s (bands at 73 k-points) to 72 s (bands at 511 k-points) on 16 vCPUs, summing to 16 min.", "BoltzTraP2, band interpolation and Boltzmann transport, 4 runs (18 atoms, 12 bands): from 3 s (73 irreducible k-points) to 14 s (1,464 irreducible k-points) on 4 vCPUs (AMD EPYC), summing to 26 s.", "BoltzTraP2, band interpolation and Boltzmann transport (18 atoms, 12 bands, 4,091 irreducible k-points): 44 s on 32 vCPUs (AMD EPYC).", "Together these used 4.8 vCPU-hours."]}}